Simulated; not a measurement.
{"formula": "UNi2Al3", "space_group": "P6/mmm", "property": "relaxed structure and formation energy", "method": {"name": "r²SCAN", "program": "dft", "known_error": "On compounds of Pa to Cm in our tests, with or without rVV10, it missed over 50 measured formation enthalpies by 0.07 to 0.08 eV per atom and 147 volumes by 2.2% on average."}, "notes": ["A learned potential took the relaxation's first steps, and DFT finished it. No distortion of lower symmetry was looked for, except any that an order of spins or orbitals brings, so the crystal may be unstable against one.", "The values with spin–orbit coupling rest on a further run, with no atom moved and the spins started along c. All the others leave it out. With Pa to Cm we haven't tested the coupling's effect on the formation energy, which can differ much between functionals.", "The hull is built from a list of measured and predicted phases of these elements, in the same method. Most of those were relaxed by a learned potential and then loosely by DFT, which in a few left the potential's cell as it was.", "In our tests the cohesive energies of 22 transition metals missed by 0.4 eV per atom on average, and a compound carries its elements' errors in proportion.", "In our tests the cohesive energies of Th to Cm missed by up to 1 eV per atom.", "The states at the Fermi level are averaged over about 0.1 eV.", "Our list of phases has no other structure of this formula, so none was compared.", "A partly filled 5f shell has several states in r²SCAN, and a calculation can end in one that is up to 0.1 eV per atom above the lowest, with another gap and another ranking of the magnetic orders. In our tests, r²SCAN's volumes for metals with moments on uranium ran from 4% too small to 7% too large.", "The moments on uranium are the spins alone, without the orbital moment, which opposes the spin and is usually as large or larger. The real moments on uranium, and their order, may be quite different, and in many such metals they vanish.", "Uranium has no stable isotope, so this crystal is radioactive.", "DFT can miss strong correlation in the 5f bands of uranium, so the real states at the Fermi level may be quite different.", "r²SCAN can give a metal moments that are too large, or that the real one lacks, and can choose the wrong order."], "caution": "Some of these results are doubtful; see the notes after them.", "values": {"formation_energy_eV_per_atom": -0.529, "energy_above_hull_meV_per_atom": 4, "cohesive_energy_eV_per_atom": 4.79, "band_gap_eV": 0.0, "states_at_fermi_level_per_eV_per_atom": 0.46, "unenhanced_sommerfeld_coefficient_mJ_per_K2_per_mol_of_atoms": 1.07, "density_g_per_cm3": 7.71, "volume_Å3_per_atom": 15.66, "magnetic_order": "antiferromagnetic", "kind_of_order_is_decided_in_this_method": true, "net_moment_μB_per_formula_unit": 0.0, "formation_energy_with_spin_orbit_eV_per_atom": -0.537, "band_gap_with_spin_orbit_eV": 0.0, "states_at_fermi_level_with_spin_orbit_per_eV_per_atom": 0.5, "dimensions_of_bonding": 3, "is_polar": false, "nearest_neighbours_Å": {"Ni–Al": 2.51, "U–Ni": 3.0}, "neighbours": {"U": "6 Ni at 3.00 Å and 12 Al at 3.28 Å", "Ni": "6 Al at 2.51 Å, 3 U at 3.00 Å and 3 Ni at 3.00 Å", "Al": "4 Ni at 2.51 Å, 4 Al at 2.60 Å and 4 U at 3.28 Å [icosahedron]"}, "lowest_mixture_of_other_formulas": [{"formula": "Ni2Al3", "space_group": "P-3m1", "share_of_atoms": 0.833, "formation_energy_eV_per_atom": -0.64, "structure_is_from": "the Materials Project"}, {"formula": "U", "share_of_atoms": 0.167}], "energy_above_that_mixture_meV_per_atom": 4}, "measured": ["Measured at an unlisted temperature: a = 5.184 Å and c = 4.023 Å (Kim et al., Physical Review B 47, 12403, 1993; COD 1540246). The relaxed volume is 0.3% larger.", "The measured magnetic order of its U atoms is antiferromagnetic, an incommensurate wave with k = (0.39, 0, 1/2), at 1.8 K, by neutron diffraction, on a single crystal (quoted by Mason and Aeppli, arXiv:cond-mat/9608046, 1996).", "The measured ordered moment of its U atoms is 0.24 μB, in a longitudinal spin-density wave, at 1.8 K, by neutron diffraction, on a single crystal (quoted by Mason and Aeppli, arXiv:cond-mat/9608046, 1996). In U the orbital moment opposes the spin and is often the larger, so the measured moment can't be compared with a calculated spin, and any nearness of the two is chance.", "The measured direction of the moments of its U atoms is along a*, in the basal plane, by spherical neutron polarimetry (quoted by Pfleiderer, arXiv:0905.2625, 2009).", "The measured superconducting critical temperature is 1.06 K (quoted by Pfleiderer, arXiv:0905.2625, 2009).", "A real order can be non-collinear, or repeat over a longer distance than any of the few arrangements that are calculated.", "An ordered moment that is measured by neutrons includes the orbital part, and in an antiferromagnet is lowered by zero-point fluctuations of the spins, while a calculated one is the spin within a sphere.", "Measured: Sommerfeld coefficient 20 mJ/(K²·mol of atoms) (magnetically ordered state).", "Measured: Sommerfeld coefficient 20 mJ/(K²·mol of atoms).", "Measured: band gap 0 eV (hexagonal, a metal, no gap)."], "structure": {"cell": {"a": 5.192, "c": 4.024}, "sites": [["U", "1a", 0, 0, 0], ["Ni", "2c", "1/3", "2/3", 0], ["Al", "3g", 0.5, 0, 0.5]], "relaxed_in": "r²SCAN", "before_relaxation": {"source": "a measured one from the Crystallography Open Database", "space_group": "P6/mmm", "cell": {"a": 5.184, "c": 4.023}, "sites": [["U", "1a", 0, 0, 0], ["Ni", "2c", "1/3", "2/3", 0], ["Al", "3g", 0.5, 0, 0.5]]}}, "notes_on_the_results": {"notes": ["The formation energy is relative to α-U, ferromagnetic fcc Ni and fcc Al.", "The relaxed crystal is itself among the listed phases, one from the Materials Project, and the Materials Project or the COD lists a sample in its space group.", "In its magnetic order, a distortion strains the crystal by up to 0.2%, which is averaged out in the structure that is given."]}, "run_times": {"relaxation_and_ground_state": ["r²SCAN single point, 6 runs: from 11 s (6 atoms, 640 k-points, light settings) to 55 s (6 atoms, 1,200 k-points, spin-polarised) on 4 vCPUs (AMD EPYC), summing to 2.5 min.", "r²SCAN single point, 4 runs (12 atoms, spin-polarised): from 22 s (320 k-points, light settings) to 41 s (600 k-points) on 16 vCPUs (AMD EPYC), summing to 2.2 min.", "r²SCAN relaxation (6 atoms, 441 k-points, spin-polarised, 5 steps): 50 s on 4 vCPUs (AMD EPYC).", "r²SCAN relaxation (12 atoms, 192 k-points, spin-polarised, 4 steps): 36 s on 16 vCPUs (AMD EPYC).", "r²SCAN single point with band energies (12 atoms, 600 k-points, bands at 228 k-points, spin-polarised): 47 s on 16 vCPUs (AMD EPYC).", "r²SCAN single point with density of states (12 atoms, 144 k-points, 1,152-point k-mesh for the density of states, spin-polarised): 19 s on 16 vCPUs (AMD EPYC).", "r²SCAN+SOC single point with density of states (12 atoms, 144 k-points, 1,152-point k-mesh for the density of states): 3.7 min on 16 vCPUs (AMD EPYC).", "Together these used 2.3 vCPU-hours."]}}